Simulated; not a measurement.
{"formula": "C5H4Br13Cu5N", "space_group": "P-1", "property": "effective masses", "method": {"name": "r²SCAN+rVV10 without spin–orbit coupling or phonons, as the bare bands' conductivity masses, averaged over each edge's carriers at 300 K", "program": "The DFT code and BoltzTraP2 26.3.1"}, "notes": ["A carrier's mass is the harmonic mean over directions.", "The distance to the next band is the least at one k-point, among the states within 0.1 eV of the edge.", "A density-of-states mass is that of one band with both spins which would hold as many carriers.", "The moments are held in their order, which a real crystal may have lost at 300 K. Another order, even of nearly the same energy, can halve or double a heavy mass.", "Values are capped at 50 mₑ. A heavier mass is only rough, and the interpolation's noise can make it far too light.", "Coordinates of k are in the reciprocal axes of the conventional cell.", "The remaining notes are on the crystal's structure and ground state.", "r²SCAN binds monovalent Cu in halides too weakly against divalent Cu and the metal, by 0.3 to 0.5 eV for each Cu atom in our tests against measurement. So it makes the real CuCl, CuBr and CuI unstable, and halides with less Cu too stable.", "Without a U, the gap in r²SCAN+rVV10 of a compound with moments on an open d shell can be several times too narrow.", "r²SCAN+rVV10 can choose the wrong magnetic order, or give one to a crystal that really has none."], "caution": "Some of these results are doubtful; see the notes after them.", "structure": {"cell": {"a": 9.689, "b": 9.861, "c": 12.816, "alpha": 102.86, "beta": 96.84, "gamma": 98.96}, "sites": [["N", "2i", 0.1992, 0.4, 0.1398], ["H", "2i", 0.0604, 0.3603, 0.2455], ["H", "2i", 0.1187, 0.3708, 0.0742], ["H", "2i", 0.3389, 0.4409, 0.0361], ["H", "2i", 0.5037, 0.5108, 0.376], ["Cu", "2i", 0.0375, 0.8382, 0.2555], ["Cu", "2i", 0.1404, 0.88, 0.536], ["Cu", "2i", 0.2278, 0.9252, 0.8164], ["Cu", "2i", 0.3106, 0.9597, 0.0905], ["Cu", "2i", 0.4498, 0.9833, 0.3626], ["C", "2i", 0.1695, 0.396, 0.2386], ["C", "2i", 0.2797, 0.4362, 0.325], ["C", "2i", 0.3294, 0.4416, 0.1194], ["C", "2i", 0.4169, 0.4801, 0.3088], ["C", "2i", 0.441, 0.4826, 0.2045], ["Br", "2i", 0.025, 0.6904, 0.3846], ["Br", "2i", 0.046, 0.0049, 0.1448], ["Br", "2i", 0.0595, 0.3686, 0.8872], ["Br", "2i", 0.1473, 0.0341, 0.4141], ["Br", "2i", 0.1496, 0.7278, 0.659], ["Br", "2i", 0.2125, 0.7671, 0.9351], ["Br", "2i", 0.2421, 0.4277, 0.4634], ["Br", "2i", 0.256, 0.0751, 0.689], ["Br", "2i", 0.3303, 0.7962, 0.2084], ["Br", "2i", 0.3526, 0.1123, 0.9687], ["Br", "2i", 0.3754, 0.4594, 0.8214], ["Br", "2i", 0.443, 0.8246, 0.4821], ["Br", "2i", 0.4546, 0.1387, 0.2416]], "relaxed_in": "r²SCAN+rVV10", "starting_structure": "a measured one from the Crystallography Open Database"}, "values": {"electron_mass_mₑ": "over 50", "electron_masses_by_direction_mₑ": {"at 20° from the normal to the ab plane": "over 50", "at 20° from b": "over 50", "at 15° from a": "over 50"}, "electron_mass_within_layers_mₑ": "over 50", "electron_density_of_states_mass_mₑ": 9.0, "effective_density_of_conduction_states_at_300_K_per_cm3": 6.7e+20, "conduction_bottom_at": "zone-boundary point k = (0, 0, 0.5)", "distance_to_the_next_conduction_band_of_its_spin_eV": 0.09, "distance_to_the_conduction_bottom_of_the_other_spin_eV": 0.12, "hole_mass_mₑ": 7.4, "hole_masses_by_direction_mₑ": {"at 9° from b": 3.0, "at 10° from the normal to the ab plane": 15, "at 4° from the normal to the bc plane": "over 50"}, "hole_mass_within_layers_mₑ": 17, "hole_density_of_states_mass_mₑ": 4.5, "effective_density_of_valence_states_at_300_K_per_cm3": 2.4e+20, "valence_top_at": "zone-boundary point k = (0.5, 0, 0)", "distance_to_the_next_valence_band_of_its_spin_eV": 0.02, "distance_to_the_valence_top_of_the_other_spin_eV": 0.3}, "ground_state": {"method": "r²SCAN+rVV10", "program": "dft", "energy_above_hull_meV_per_atom": 113, "magnetic_order": "ferrimagnetic", "kind_of_order_is_decided_in_this_method": false}, "notes_on_the_results": {"notes": ["Electrons, whose edge lies at the zone-boundary point k = (0, 0, 0.5): 93 mₑ at 20° from the normal to the ab plane, 320 at 20° from b and 1300 at 15° from a, with a harmonic mean of 210. Within the layers the mass runs from 110 mₑ at 20° from the normal to the ab plane to 1200 at 14° from a, with a harmonic mean of 200. Their density-of-states mass, that of one band with both spins which would hold as many carriers as all their valleys do, is 8.96 mₑ. At the edge's own wavevector, the next band of its spin lies 0.15 eV higher. Among the states within 0.1 eV of the edge, that vertical distance falls to about 0.09 eV. The other spin's edge lies about 0.12 eV higher.", "Holes, whose edge lies at the zone-boundary point k = (0.5, 0, 0): 3.00 mₑ at 9° from b, 15.0 at 10° from the normal to the ab plane and 350 at 4° from the normal to the bc plane, with a harmonic mean of 7.45. Within the layers the mass runs from 9.34 mₑ at 13° from c to 120 at 6° from a, with a harmonic mean of 17.3, or 15.7 with the heavier counted as 50. Their density-of-states mass, that of one band with both spins which would hold as many carriers as all their valleys do, is 4.52 mₑ. At the edge's own wavevector, the next band of its spin lies 0.19 eV lower. Among the states within 0.1 eV of the edge, that vertical distance falls to about 0.02 eV. The other spin's edge lies about 0.30 eV lower.", "HSE06 puts the valence top at Γ, so the holes' masses may differ from these.", "The gap of these bands, 0.51 eV, is well under HSE06's, 1.74, but HSE06 can overstate the gaps of such compounds, so either may be the nearer.", "The remaining notes are on the crystal's structure and ground state.", "The magnetic order is undecided, since the lowest states are too close to rank with confidence.", "The gap depends on the order: in r²SCAN+rVV10 and on the same k-points, another state, with opposed spins and no net moment, has a gap that is 0.10 eV wider."], "on_the_method": {"known_error": "We have no test on magnets or on bands as narrow as its electrons' and holes', whose masses depend strongly on the functional, and whose real carriers often hop as small polarons."}}, "run_times": {"this_property": ["r²SCAN+rVV10 single point with band energies, 9 runs (56 atoms, 40 k-points, spin-polarised): from 64 s (bands at 31 k-points) to 8.2 min (bands at 105 k-points) on 16 vCPUs, summing to 35 min.", "BoltzTraP2, band interpolation and Boltzmann transport (56 atoms, 23 bands, 228 irreducible k-points): 5 s on 4 vCPUs (AMD EPYC).", "Together these used 9.3 vCPU-hours."]}}